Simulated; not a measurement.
{"material": "amorphous SiO₂/largely crystalline HfO₂ with an oxide layer of 75% Po and 25% Lu", "family": "dipole layers between amorphous silica and largely crystalline hafnia", "design": {"dopant": "Lu", "codopant": "Po", "share": 75}, "added_cations_1e14_per_cm2": {"Lu": 1.81, "Po": 5.44}, "method": "Learned potentials made this structure. NEP89 quenched the two films, and PET-MAD relaxed them, and then, with every mass set to 25 u, melted the middle of the stack at 5000 K, held it at 3200 K for 4.5 ps, cooled it to 1400 K in 9 ps and then to 100 K, and relaxed it. r²SCAN at 500 eV (PAW, Γ point, dipole correction) then relaxed it for up to 12 steps, towards 0.12 eV/Å. Atoms tagged 0 stayed where the potentials put them, and those tagged 2 moved as one body. The undoped stacks' and crystalline oxides' values were calculated beforehand in the DFT code, with the same PAW files. A threshold shift is the vacuum step of a blank, which is the same stack with a layer of HfO₂, less this stack's.", "check_against_measurements": "This method missed its check: for six elements, differences between mean shifts were 0.32 V off, where 0.25 was allowed and predicting no change gives 0.44. That supports a large change's direction, and not its size. The other quantities are unchecked. No measured shift was compared for Lu. No measured shift was compared for Po.", "limits": "There is no silicon channel, gate metal or fixed charge, and the layer was put at the interface by hand. The potentials have no explicit long-range electrostatics. PET-MAD's energies favour large dipoles more than r²SCAN's do, so it probably exaggerates differences between layers. The slab's free faces can set its gap. The melt's height is fixed by an assumed volume for each oxide, which the added thickness mostly repeats.", "note": "This is one small glass. Its step scatters from glass to glass by 0.6 to 1.2 V, depending on the layer, so only the mean of many is a prediction. A state's shares are as the DFT code divides it among the atoms, and another division would give other shares.", "zero_of_the_shifts": "The blank only adds HfO₂ to HfO₂, which should shift nothing, yet its vacuum step lies 0.26 ± 0.05 V from that of the stack with no layer, for an unknown cause. So the zero of these shifts is unsure by about that much, and those from the blank were mostly more negative than the measured ones.", "threshold_shift_of_all_cells_V": {"mean": -0.796, "standard_error": 0.071, "cells": 125, "mean_from_the_stack_with_no_layer": -0.527}, "r2SCAN": {"vacuum_step_hafnia_less_silica_eV": -1.724, "slab_gap_eV": 3.504, "highest_filled_state_shares": {"O": 0.88, "Si": 0.03, "Hf": 0.0, "Po": 0.08, "Lu": 0.01}, "lowest_empty_state_shares": {"O": 0.45, "Si": 0.01, "Hf": 0.06, "Po": 0.48, "Lu": 0.0}, "threshold_shift_V": 0.341, "largest_force_left_eV_per_angstrom": 0.09, "dopants": {"Lu": {"effective_coordination_number": 4.69, "oxygen_bond_angstrom": 2.169, "share_of_its_oxygens_on_Si": 0.5, "share_of_its_oxygens_on_Hf": 0.2}, "Po": {"effective_coordination_number": 3.71, "oxygen_bond_angstrom": 2.092, "share_of_its_oxygens_on_Si": 0.52, "share_of_its_oxygens_on_Hf": 0.26}}, "Si_O_Si_bridges": 40, "oxygens_on_one_Si": 17, "O_O_bonds": 0}, "structure_from_the_learned_potentials": {"cell_angstrom": [10.5, 10.5, 30.0], "elements": "O O O O O O O O Si O Si O O O Si O Si O O Si O Si O O Si Si Si O O O Si O O O Si O Si O O O Si O O O O O O O O Si Si Si Si O Si O O O O Si O O Si O Si O Si O O O Si Si Hf O O Hf Hf O O O O Hf O O O O O Hf O Hf O O O O Hf O O Hf O Hf O Hf O O O O O O Hf O O O O Hf Hf Hf O Hf O O Hf O O O Hf O Hf O O O Hf Hf O O Hf O Hf O O O Hf O Hf O Po O Po O O Po O O Lu O O O O O Po O O Lu Po O O Po O", "tags": "00101010110110110010100000011110010101010110100010100010111100111010101121212222121221211112112121121212221122221211212211212212212211211112121111111111111111111111111", "positions_angstrom": [[5.346, 7.885, 5.725], [6.791, 5.822, 6.126], [8.408, 9.608, 10.236], [0.037, 2.566, 6.941], [7.476, 6.559, 14.339], [3.437, 4.273, 8.36], [7.555, 7.999, 12.176], [1.665, 0.792, 5.973], [3.702, 8.127, 11.623], [2.252, 2.324, 16.013], [1.586, 2.216, 6.735], [7.372, 4.64, 10.243], [0.626, 9.006, 10.859], [2.336, 8.826, 7.471], [8.758, 0.385, 9.379], [2.53, 0.384, 10.474], [7.77, 0.373, 6.574], [4.191, 5.452, 6.101], [6.956, 4.17, 20.871], [1.474, 7.513, 7.948], [8.537, 1.629, 10.48], [8.383, 5.905, 6.395], [7.542, 0.557, 8.169], [5.347, 9.317, 7.921], [9.937, 8.491, 6.185], [5.214, 8.133, 9.036], [2.143, 9.734, 6.11], [1.725, 3.473, 10.224], [2.183, 7.527, 11.874], [3.994, 8.268, 10.036], [0.931, 0.018, 10.489], [5.153, 6.782, 8.121], [8.458, 3.424, 8.26], [7.457, 3.426, 14.454], [2.932, 2.97, 9.175], [3.903, 9.556, 12.288], [5.375, 6.476, 6.524], [1.402, 9.78, 18.743], [8.534, 5.994, 8.02], [6.364, 2.798, 12.161], [9.028, 3.075, 6.762], [8.855, 1.282, 13.151], [10.076, 4.736, 9.546], [8.937, 9.77, 6.274], [9.433, 7.221, 10.575], [9.098, 7.178, 5.648], [3.725, 9.862, 5.669], [1.899, 6.135, 7.168], [10.404, 0.387, 9.171], [8.52, 4.809, 9.131], [8.042, 8.09, 10.645], [2.922, 4.879, 6.929], [5.168, 9.394, 6.293], [10.449, 7.977, 7.639], [7.248, 6.175, 17.249], [0.84, 8.941, 5.406], [6.658, 7.875, 9.799], [3.651, 1.537, 12.746], [6.173, 2.24, 18.751], [1.565, 3.809, 15.796], [6.382, 10.398, 5.86], [2.355, 1.893, 8.121], [0.65, 7.336, 10.848], [4.121, 2.677, 10.19], [9.54, 1.862, 11.809], [8.192, 1.866, 6.066], [3.845, 0.514, 11.535], [2.261, 3.598, 6.137], [1.49, 7.059, 9.469], [8.988, 4.465, 5.91], [0.443, 4.304, 10.797], [8.006, 7.994, 13.729], [3.809, 2.494, 24.169], [6.846, 7.761, 20.979], [2.52, 4.247, 24.539], [5.071, 7.647, 18.473], [1.144, 4.246, 23.069], [0.021, 9.496, 22.772], [7.801, 5.989, 22.578], [7.796, 9.491, 22.578], [3.64, 0.87, 20.489], [3.806, 9.494, 24.17], [7.471, 9.419, 14.378], [5.274, 5.995, 22.771], [4.96, 7.744, 24.59], [3.882, 0.452, 17.565], [2.548, 9.494, 22.586], [5.036, 0.409, 19.108], [4.036, 6.28, 19.561], [2.181, 6.897, 16.486], [4.773, 4.583, 13.806], [7.766, 7.743, 24.53], [6.415, 0.691, 20.857], [5.345, 0.584, 10.819], [1.143, 7.747, 23.071], [8.878, 0.75, 20.671], [2.515, 0.744, 24.541], [2.428, 9.613, 20.448], [1.519, 7.795, 20.927], [3.811, 5.994, 24.167], [9.33, 9.204, 19.28], [6.395, 4.246, 23.064], [0.422, 8.041, 16.544], [10.206, 7.747, 24.594], [4.962, 4.245, 24.591], [2.518, 7.747, 24.542], [5.065, 2.609, 16.133], [4.158, 9.046, 19.715], [9.054, 9.494, 24.162], [2.551, 5.998, 22.585], [0.024, 2.496, 22.773], [5.27, 9.496, 22.774], [1.355, 1.962, 18.682], [9.056, 2.495, 24.162], [1.98, 0.624, 17.064], [2.374, 2.472, 20.32], [4.957, 0.745, 24.593], [7.623, 2.332, 20.279], [7.764, 0.747, 24.527], [10.204, 0.745, 24.591], [10.102, 7.542, 18.436], [8.037, 1.168, 15.823], [7.767, 4.247, 24.54], [6.451, 9.426, 18.795], [6.387, 0.746, 23.061], [7.798, 2.503, 22.578], [7.689, 9.555, 20.415], [0.027, 5.997, 22.778], [10.209, 4.244, 24.593], [1.123, 0.752, 20.942], [1.141, 0.746, 23.069], [9.056, 5.993, 24.164], [1.511, 4.262, 20.888], [9.502, 6.294, 19.895], [6.39, 7.746, 23.061], [3.708, 3.308, 19.178], [2.247, 6.044, 20.234], [8.975, 2.442, 18.802], [5.965, 6.957, 16.708], [2.549, 2.492, 22.587], [7.725, 5.993, 20.52], [5.272, 2.496, 22.773], [10.287, 0.715, 19.177], [2.465, 4.895, 16.63], [10.159, 9.59, 15.352], [9.644, 8.058, 13.932], [6.761, 4.844, 13.18], [8.681, 6.892, 17.248], [0.343, 0.954, 11.668], [6.182, 2.446, 10.224], [1.632, 10.088, 15.35], [2.568, 6.81, 14.545], [8.747, 2.989, 16.646], [0.739, 5.717, 11.567], [10.311, 0.557, 17.143], [6.696, 6.237, 18.851], [7.352, 4.56, 17.046], [4.559, 6.932, 12.324], [7.082, 1.082, 14.12], [0.009, 3.856, 16.074], [1.355, 6.521, 18.484], [3.783, 2.69, 14.396], [2.954, 5.688, 12.964], [10.03, 3.396, 11.824], [2.052, 3.97, 14.222], [5.119, 3.784, 17.723], [3.586, 7.926, 17.221]]}, "structure_after_r2SCAN": {"cell_angstrom": [10.5, 10.5, 30.0], "elements": "O O O O O O O O Si O Si O O O Si O Si O O Si O Si O O Si Si Si O O O Si O O O Si O Si O O O Si O O O O O O O O Si Si Si Si O Si O O O O Si O O Si O Si O Si O O O Si Si Hf O O Hf Hf O O O O Hf O O O O O Hf O Hf O O O O Hf O O Hf O Hf O Hf O O O O O O Hf O O O O Hf Hf Hf O Hf O O Hf O O O Hf O Hf O O O Hf Hf O O Hf O Hf O O O Hf O Hf O Po O Po O O Po O O Lu O O O O O Po O O Lu Po O O Po O", "tags": "00101010110110110010100000011110010101010110100010100010111100111010101121212222121221211112112121121212221122221211212211212212212211211112121111111111111111111111111", "positions_angstrom": [[5.346, 7.885, 5.725], [6.791, 5.822, 6.126], [8.391, 9.652, 10.289], [0.037, 2.566, 6.941], [7.104, 6.738, 14.408], [3.437, 4.273, 8.36], [7.446, 7.927, 12.123], [1.665, 0.792, 5.973], [3.645, 8.162, 11.68], [1.761, 2.43, 16.07], [1.586, 2.216, 6.735], [7.344, 4.656, 10.206], [0.632, 9.06, 10.728], [2.336, 8.826, 7.471], [8.719, 0.429, 9.413], [2.476, 0.526, 10.567], [7.77, 0.373, 6.574], [4.191, 5.452, 6.101], [6.386, 4.334, 20.953], [1.474, 7.513, 7.948], [8.449, 1.657, 10.526], [8.383, 5.905, 6.395], [7.542, 0.557, 8.169], [5.347, 9.317, 7.921], [9.937, 8.491, 6.185], [5.214, 8.133, 9.036], [2.143, 9.734, 6.11], [1.71, 3.475, 10.219], [2.084, 7.621, 11.891], [4.037, 8.249, 10.102], [0.883, 0.103, 10.52], [5.153, 6.782, 8.121], [8.458, 3.424, 8.26], [7.118, 3.596, 14.565], [2.932, 2.97, 9.175], [3.817, 9.609, 12.319], [5.375, 6.476, 6.524], [0.819, 9.9, 18.835], [8.534, 5.994, 8.02], [6.277, 2.996, 12.168], [9.028, 3.075, 6.762], [8.679, 1.468, 13.207], [10.068, 4.762, 9.557], [8.937, 9.77, 6.274], [9.439, 7.273, 10.603], [9.098, 7.178, 5.648], [3.725, 9.862, 5.669], [1.899, 6.135, 7.168], [10.36, 0.506, 9.209], [8.52, 4.809, 9.131], [8.027, 8.115, 10.634], [2.922, 4.879, 6.929], [5.168, 9.394, 6.293], [10.449, 7.977, 7.639], [6.747, 6.359, 17.345], [0.84, 8.941, 5.406], [6.692, 7.896, 9.726], [3.637, 1.602, 12.863], [5.592, 2.399, 18.869], [1.108, 3.921, 15.826], [6.382, 10.398, 5.86], [2.355, 1.893, 8.121], [0.644, 7.394, 10.816], [4.117, 2.722, 10.201], [9.457, 1.899, 11.854], [8.192, 1.866, 6.066], [3.81, 0.595, 11.619], [2.261, 3.598, 6.137], [1.503, 7.049, 9.468], [8.988, 4.465, 5.91], [0.44, 4.312, 10.795], [7.685, 8.106, 13.708], [3.226, 2.653, 24.258], [6.258, 7.92, 21.055], [1.937, 4.406, 24.628], [4.541, 7.798, 18.594], [0.561, 4.405, 23.158], [-0.562, 9.656, 22.861], [7.218, 6.148, 22.667], [7.213, 9.65, 22.666], [3.071, 1.026, 20.574], [3.223, 9.653, 24.258], [7.056, 9.561, 14.18], [4.692, 6.154, 22.86], [4.377, 7.903, 24.679], [3.312, 0.582, 17.654], [1.965, 9.654, 22.675], [4.464, 0.56, 19.199], [3.516, 6.433, 19.698], [1.663, 6.986, 16.61], [4.445, 4.64, 13.956], [7.183, 7.902, 24.619], [5.842, 0.843, 20.944], [5.335, 0.672, 10.963], [0.56, 7.906, 23.16], [8.298, 0.922, 20.773], [1.932, 0.904, 24.629], [1.856, 9.771, 20.537], [0.935, 7.947, 20.996], [3.228, 6.153, 24.256], [8.763, 9.381, 19.388], [5.812, 4.405, 23.153], [-0.061, 8.145, 16.699], [9.623, 7.906, 24.683], [4.379, 4.404, 24.68], [1.935, 7.906, 24.631], [4.562, 2.794, 16.293], [3.588, 9.206, 19.803], [8.471, 9.653, 24.25], [1.968, 6.157, 22.674], [-0.559, 2.656, 22.862], [4.687, 9.656, 22.863], [0.817, 2.102, 18.764], [8.473, 2.655, 24.251], [1.411, 0.775, 17.16], [1.82, 2.633, 20.4], [4.374, 0.905, 24.682], [7.053, 2.496, 20.371], [7.181, 0.906, 24.615], [9.622, 0.904, 24.679], [9.619, 7.717, 18.609], [7.593, 1.262, 15.784], [7.184, 4.407, 24.628], [5.889, 9.589, 18.882], [5.804, 0.905, 23.15], [7.215, 2.662, 22.667], [7.118, 9.716, 20.509], [-0.556, 6.156, 22.866], [9.626, 4.403, 24.681], [0.548, 0.914, 21.022], [0.558, 0.905, 23.158], [8.473, 6.152, 24.253], [0.945, 4.412, 20.984], [8.938, 6.472, 20.02], [5.807, 7.905, 23.149], [3.145, 3.498, 19.257], [1.722, 6.186, 20.36], [8.396, 2.606, 18.882], [5.451, 7.125, 16.8], [1.966, 2.651, 22.676], [7.16, 6.158, 20.617], [4.689, 2.656, 22.862], [9.701, 0.886, 19.276], [1.994, 4.991, 16.7], [9.584, 9.672, 15.558], [9.298, 8.246, 14.038], [6.392, 4.999, 13.32], [8.15, 7.147, 17.408], [0.208, 0.907, 11.759], [6.16, 2.532, 10.267], [0.989, 10.26, 15.419], [2.112, 6.973, 14.662], [8.239, 3.128, 16.643], [0.736, 5.736, 11.562], [9.748, 0.746, 17.248], [6.149, 6.375, 18.937], [6.876, 4.751, 17.125], [4.395, 6.973, 12.494], [6.819, 1.198, 13.992], [-0.455, 3.986, 16.082], [0.833, 6.604, 18.599], [3.387, 2.778, 14.52], [2.651, 5.843, 13.135], [10.025, 3.407, 11.817], [1.664, 4.095, 14.27], [4.6, 3.96, 17.863], [3.048, 8.025, 17.345]]}, "run_times": ["melt and quench of 2 cells with the learned potential PET-MAD, 64 runs (167 atoms): 2,198 to 5,566 s each on 4 vCPUs (AMD EPYC, Intel Xeon).", "r²SCAN relaxation, 126 runs (167 atoms): 464 to 2,508 s each on 16 vCPUs (AMD EPYC, Intel Xeon).", "HSE06 single point, 4 runs (167 atoms): 649 to 1,400 s each on 16 vCPUs (AMD EPYC, Intel Xeon)."]}